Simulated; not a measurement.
{"formula": "YOBr", "space_group": "P4/nmm", "property": "band gap", "method": {"name": "HSE06, without phonons or spin–orbit coupling, but for the values that name the coupling", "program": "dft", "known_error": "In our tests on crystals other than halides to which it gave 4 to 6 eV, HSE06 missed 14 measured band gaps by 0.4 eV on average, nearly always too narrow, and 28 edges of absorption by as much, either way."}, "notes": ["The change that spin–orbit coupling makes to the gap is from HSE06 made self-consistent with it."], "caution": "The crystal's structure or ground state is in some doubt; see the notes after the results.", "structure": {"origin_choice": 2, "cell": {"a": 3.832, "c": 8.22}, "sites": [["Y", "2c", 0.25, 0.25, 0.137], ["O", "2a", 0.75, 0.25, 0], ["Br", "2c", 0.25, 0.25, 0.6649]], "relaxed_in": "r²SCAN+rVV10", "starting_structure": "a calculated one from the Materials Project"}, "values": {"band_gap_eV": 5.64, "gap_type": "direct", "valence_top_at": "Γ", "conduction_bottom_at": "Γ", "least_direct_gap_eV": 5.64, "band_gap_with_spin_orbit_eV": 5.52, "least_direct_gap_with_spin_orbit_eV": 5.52}, "ground_state": {"method": "r²SCAN+rVV10", "program": "dft", "energy_above_hull_meV_per_atom": 0, "band_gap_eV": 4.9, "magnetic_order": "none"}, "notes_on_the_results": {"notes": ["The remaining notes are on the crystal's structure and ground state.", "Only estimates put some other structures of this formula higher, so one may still be lower. They rest partly on a stored DFT result in the DFT code's r²SCAN+D3, shifted by a fit to the scale of the DFT code's r²SCAN+rVV10, and partly on a structure that a learned potential relaxed, and DFT didn't."]}, "run_times": {"this_property": ["HSE06 single point with band energies (6 atoms, 75 k-points, bands at 4 k-points): 6 s on 16 vCPUs (Intel Xeon).", "r²SCAN+SOC single point with band energies (6 atoms, 75 k-points, with a search for the band edges over many further k-points): 6 s on 16 vCPUs (Intel Xeon).", "HSE06+SOC single point (6 atoms, 75 k-points): 53 s on 16 vCPUs (Intel Xeon).", "r²SCAN single point, 2 runs (6 atoms): 4 s (294 k-points) and 5 s (72 k-points) on 4 vCPUs (Intel Xeon).", "r²SCAN single point with band energies, 2 runs (6 atoms, 72 k-points): 3 s (bands at 10 k-points) and 5 s (bands at 69 k-points) on 4 vCPUs (Intel Xeon).", "Together these used 18 vCPU-minutes."]}}